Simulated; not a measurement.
{"formula": "BaO2", "space_group": "Cmce", "property": "Bader charges", "method": {"name": "r²SCAN, with Bader's analysis of the density", "program": "our DFT code", "known_error": "In our tests on over 100 crystals, our DFT code's and VASP's mean charges of an element differed by 0.01 e in the median, and by about 0.3 e at most, in perchlorates, where our DFT code's match a calculation with all the electrons."}, "notes": ["A Bader charge is not an oxidation state: in a salt it's usually smaller, and in an alloy it also counts how the atoms share the space.", "Our own script averages the atoms' charges, and gives any maximum of the density on a bond between two like atoms of a non-metal or metalloid to those atoms.", "The remaining notes are on the crystal's structure and ground state.", "The gap in r²SCAN is typically 20 to 30% too narrow, by our tests."], "values": {"mean_charges_e": {"Ba": 1.58, "O": -0.79}, "mean_basin_volumes_Å3": {"Ba": 24.3, "O": 14.2}}, "structure": {"cell": {"a": 13.581, "b": 8.14, "c": 7.658}, "sites": [["Ba", "8d", 0.2299, 0, 0], ["Ba", "8f", 0, 0.1848, 0.3581], ["O", "16g", 0.1157, 0.0821, 0.7002], ["O", "16g", 0.1392, 0.239, 0.6113]], "relaxed_in": "r²SCAN", "starting_structure": "a calculated one from the Alexandria database"}, "ground_state": {"method": "r²SCAN", "program": "our DFT code", "energy_above_hull_meV_per_atom": 73, "magnetic_order": "none"}, "notes_on_the_results": {"notes": ["The remaining notes are on the crystal's structure and ground state.", "The crystal lies 73 meV per atom above another structure of this formula, a measured one (COD 9013413) in space group I4/mmm."]}, "run_times": {"this_property": ["Our DFT code, r²SCAN single point with Bader charges (24 atoms, 90 k-points): 31 s on 4 vCPUs (AMD EPYC)."]}}